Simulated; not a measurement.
{"formula": "Ag3GaBr2F6", "space_group": "C2/m", "property": "magnetic ground state among collinear orders", "method": {"name": "r²SCAN", "program": "dft", "known_error": "On oxides and halides that come out as metals without a U in our tests, it told rightly whether a magnet has a net moment or is an antiferromagnet in 25 of 44, and gave moments to 32 of 38 that have no magnetic order. Its competing phases and elements may have used any of our builds. Put on one zero, their energies agreed within 0.13 meV per atom in nine of ten, but about one magnetic run in fifty ended in another state."}, "notes": ["The moments are spins alone, and a site's is that within a sphere whose radius is about 0.4 of its atom's shortest bond.", "A label such as Ag1 counts that element's sites, in the structure's order.", "Without a U, r²SCAN can turn an insulating oxide or halide with moments into a metal.", "r²SCAN can give a metal moments that are too large, or that the real one lacks, and can choose the wrong order."], "caution": "Some of these results are doubtful; see the notes after them.", "structure": {"cell": {"a": 12.205, "b": 6.147, "c": 5.25, "beta": 93.12}, "sites": [["Ag", "2a", 0, 0, 0], ["Ag", "4f", 0.25, 0.25, 0.5], ["Ga", "2d", 0, 0.5, 0.5], ["Br", "4i", 0.1964, 0, 0.8661], ["F", "4i", 0.3704, 0, 0.2954], ["F", "8j", 0.0656, 0.2741, 0.3027]], "relaxed_in": "r²SCAN", "starting_structure": "a calculated one from the Alexandria database"}, "values": {"magnetic_order": "antiferromagnetic", "kind_of_order_is_decided_in_this_method": true, "net_moment_μB_per_formula_unit": 0.0, "site_moments_μB": {"Ag1": [0.28, -0.28], "Ag2": [0.14, -0.14], "Br": [0.09, -0.09], "F2": [0.03, -0.03, 0.0]}, "list_of_orders": [{"order": "the ground state's order (spins opposed in all of the Ag2–Ag2 pairs at 3.07 Å, half of the Ag1–Ag2 pairs at 4.21 Å, none of the Ag1–Ag1 pairs at 5.25 Å, none at 6.15 Å and all at 6.83 Å)", "energy_meV_per_magnetic_atom": -4.9}, {"order": "spins opposed in none of the Ag1–Ag1 pairs at 5.25 Å, none at 6.15 Å and all at 6.83 Å", "energy_meV_per_magnetic_atom": -3.1}, {"order": "spins opposed in none of the Ag1–Ag1 pairs at 5.25 Å, all at 6.15 Å and half at 6.83 Å", "energy_meV_per_magnetic_atom": -0.4}, {"order": "parallel spins (0.3 μB on only 1/3 of the Ag)", "energy_meV_per_magnetic_atom": 0}]}, "ground_state": {"method": "r²SCAN", "program": "dft", "energy_above_hull_meV_per_atom": 54}, "notes_on_the_results": {"notes": ["By their coarse meshes of k-points, the list's energies can be several meV off.", "Spins are opposed in all of the Ag2–Ag2 pairs at 3.07 Å and in half of the Ag1–Ag2 pairs at 4.21 Å. The spins form (010) layers 1.5 Å apart, two up and two down.", "This is the lowest state found from 11 collinear starts. The list's distances and energies, per Ag, are from rougher runs with fewer k-points, on the structure relaxed from parallel spins. With the full k-points, and relaxed only where that promised a gain, this state lies 5.1 meV per Ag below parallel spins. Relaxing this order promised next to no gain, so its structure is the one to which the parallel start relaxed. The list leaves out further states, from −0.3 up."]}}